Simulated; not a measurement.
{"formula": "La2IrPd3Sn4", "space_group": "P-4m2", "property": "Mössbauer parameters", "of": {"nucleus": "193Ir"}, "method": {"name": "r²SCAN", "program": "dft", "known_error": "These runs use's own PAW data, which differ from the ground state's."}, "notes": ["Spin–orbit coupling is left out, which can move the gradients at and beside Ir and Sn. In our tests it moved some heavy elements' by next to nothing, and Bi's in Bi₂Se₃ by over half."], "values": {"sites": {"Ir": {"isomer_shift_mm_per_s": -0.28, "quadrupole_splitting_mm_per_s": -1.48, "Vzz_1e21_V_per_m2": -9.61, "asymmetry": 0, "Vzz_axis": "along c"}}}, "structure": {"cell": {"a": 4.579, "c": 10.744}, "sites": [["La", "2g", 0, 0.5, 0.2428], ["Ir", "1a", 0, 0, 0], ["Pd", "1b", 0.5, 0.5, 0], ["Pd", "2g", 0, 0.5, 0.6314], ["Sn", "1c", 0.5, 0.5, 0.5], ["Sn", "1d", 0, 0, 0.5], ["Sn", "2g", 0, 0.5, 0.8747]], "relaxed_in": "r²SCAN", "starting_structure": "a calculated one from the Alexandria database"}, "ground_state": {"method": "r²SCAN", "program": "dft", "energy_above_hull_meV_per_atom": 29, "magnetic_order": "none"}, "notes_on_the_results": {"notes": ["The parameters are for atoms at rest. Velocities are for the γ ray of 73 keV. The splitting has the sign of eQVzz, for the ground level's tabulated quadrupole moment Q of +751 mb (Stone, IAEA, INDC(NDS)-0833, 2021).", "By Löwdin's projections in the DFT code, Ir's d orbitals hold 8.19 electrons, and dxy + dx²−y² − (dxz + dyz)/2 − dz² is −0.13, with z along the axis of Vzz. These counts move charge from anions to cations, so they compare only between sites with like neighbours, and to about 0.03 electron. A positive imbalance makes Vzz more positive, but uneven p orbitals, which aren't counted, often outweigh it.", "The isomer shift is against Ir metal, from the density at the nucleus by a straight line that is fitted to the measured shifts of 7 sites. So few sites make the known error itself unsure, and five of them are complex ions, which we calculated in salts of our own choice."]}, "run_times": {"this_property": ["r²SCAN single point with electric field gradients (10 atoms, 1,690 k-points): 2.0 min on 4 vCPUs (Intel Xeon).", "r²SCAN single point with electric field gradients on a coarser k-mesh as a check (10 atoms, 784 k-points): 2.4 min on 4 vCPUs (Intel Xeon).", "r²SCAN single point (10 atoms, 384 k-points): 49 s on 4 vCPUs (AMD EPYC).", "Together these used 21 vCPU-minutes."]}}